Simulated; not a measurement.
{"formula": "CsRbRe2O8", "space_group": "R-3m", "property": "effective masses", "method": {"name": "r²SCAN without spin–orbit coupling or phonons, as the bare bands' conductivity masses, averaged over each edge's carriers at 300 K", "program": "The DFT code and BoltzTraP2 26.3.1"}, "notes": ["A carrier's mass is the harmonic mean over directions.", "The distance to the next band is the least at one k-point, among the states within 0.1 eV of the edge.", "Coordinates of k are in the reciprocal axes of the conventional cell.", "The remaining notes are on the crystal's structure and ground state.", "The gap in r²SCAN is typically 20 to 30% too narrow, by our tests."], "caution": "Some of these results are doubtful; see the notes after them.", "values": {"electron_mass_mₑ": 5.5, "electron_masses_by_direction_mₑ": {"in the ab plane": 6.6, "along c": 4.1}, "electron_density_of_states_mass_mₑ": 10, "effective_density_of_conduction_states_at_300_K_per_cm3": 8.3e+20, "conduction_bottom_at": "zone-boundary point k = (0, 0.5, 1)", "distance_to_the_next_conduction_band_eV": 0.0, "hole_mass_mₑ": 6.3, "hole_masses_by_direction_mₑ": {"in the ab plane": 10, "along c": 3.6}, "hole_density_of_states_mass_mₑ": 12, "effective_density_of_valence_states_at_300_K_per_cm3": 1e+21, "valence_top_at": "zone-boundary point k = (0.5, 0, 0.5)", "distance_to_the_next_valence_band_eV": 0.0}, "structure": {"cell": {"a": 6.234, "c": 21.592}, "sites": [["Cs", "3a", 0, 0, 0], ["Rb", "3b", 0, 0, 0.5], ["Re", "6c", 0, 0, 0.2351], ["O", "6c", 0, 0, 0.1547], ["O", "18h", 0.1508, 0.8492, 0.2619]], "relaxed_in": "r²SCAN", "starting_structure": "a calculated one from the Alexandria database"}, "ground_state": {"method": "r²SCAN", "program": "dft", "energy_above_hull_meV_per_atom": 26, "magnetic_order": "none"}, "notes_on_the_results": {"notes": ["The remaining notes are on the crystal's structure and ground state.", "The crystal's relaxation began in space group C2/m with 12 atoms in the primitive cell, and ended within 0.03 Å of the higher symmetry of space group R-3m."], "on_the_method": {"known_error": "We have no test on bands as narrow as its electrons' and holes', whose masses depend strongly on the functional, and whose real carriers often hop as small polarons."}}, "run_times": {"this_property": ["r²SCAN single point with band energies, 5 runs (12 atoms, 45 k-points): from 6 s (bands at 110 k-points) to 29 s (bands at 320 k-points) on 16 vCPUs, summing to 74 s.", "BoltzTraP2, band interpolation and Boltzmann transport (12 atoms, 10 bands, 437 irreducible k-points): 11 s on 4 vCPUs (AMD EPYC).", "Together these used 20 vCPU-minutes."]}}